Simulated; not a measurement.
{"material": "amorphous SiO₂/largely crystalline HfO₂ with an oxide layer of Zr", "family": "dipole layers between amorphous silica and largely crystalline hafnia", "design": {"dopant": "Zr", "codopant": null, "share": 50}, "added_cations_1e14_per_cm2": {"Zr": 7.26}, "method": "Learned potentials made this structure. NEP89 quenched the two films, and PET-MAD relaxed them, and then, with every mass set to 25 u, melted the middle of the stack at 5000 K, held it at 3200 K for 4.5 ps, cooled it to 1400 K in 9 ps and then to 100 K, and relaxed it. r²SCAN at 500 eV (PAW, Γ point, dipole correction) then relaxed it for up to 12 steps, towards 0.12 eV/Å. Atoms tagged 0 stayed where the potentials put them, and those tagged 2 moved as one body. The undoped stacks' and crystalline oxides' values were calculated beforehand in the DFT code, with the same PAW files. A threshold shift is the vacuum step of a blank, which is the same stack with a layer of HfO₂, less this stack's.", "check_against_measurements": "This method missed its check: for six elements, differences between mean shifts were 0.32 V off, where 0.25 was allowed and predicting no change gives 0.44. That supports a large change's direction, and not its size. The other quantities are unchecked. No measured shift was compared for Zr.", "limits": "There is no silicon channel, gate metal or fixed charge, and the layer was put at the interface by hand. The potentials have no explicit long-range electrostatics. PET-MAD's energies favour large dipoles more than r²SCAN's do, so it probably exaggerates differences between layers. The slab's free faces can set its gap. The melt's height is fixed by an assumed volume for each oxide, which the added thickness mostly repeats.", "note": "This is one small glass. Its step scatters from glass to glass by 0.6 to 1.2 V, depending on the layer, so only the mean of many is a prediction. A state's shares are as the DFT code divides it among the atoms, and another division would give other shares.", "zero_of_the_shifts": "The blank only adds HfO₂ to HfO₂, which should shift nothing, yet its vacuum step lies 0.26 ± 0.05 V from that of the stack with no layer, for an unknown cause. So the zero of these shifts is unsure by about that much, and those from the blank were mostly more negative than the measured ones. This layer's mean shift is negative from the blank and positive from the stack with no layer, so the calculation doesn't show which way it moves a threshold.", "threshold_shift_of_all_cells_V": {"mean": -0.075, "standard_error": 0.065, "cells": 125, "mean_from_the_stack_with_no_layer": 0.199}, "r2SCAN": {"vacuum_step_hafnia_less_silica_eV": -1.616, "slab_gap_eV": 3.944, "highest_filled_state_shares": {"Si": 0.01, "O": 0.94, "Hf": 0.03, "Zr": 0.02}, "lowest_empty_state_shares": {"Si": 0.0, "O": 0.38, "Hf": 0.19, "Zr": 0.43}, "threshold_shift_V": -0.225, "largest_force_left_eV_per_angstrom": 0.076, "dopants": {"Zr": {"effective_coordination_number": 5.3, "oxygen_bond_angstrom": 2.079, "share_of_its_oxygens_on_Si": 0.43, "share_of_its_oxygens_on_Hf": 0.63}}, "Si_O_Si_bridges": 40, "oxygens_on_one_Si": 16, "O_O_bonds": 0}, "structure_from_the_learned_potentials": {"cell_angstrom": [10.5, 10.5, 29.0], "elements": "Si O O O O Si Si O O O Si O Si O O Si Si O Si Si O O O O O O O Si O O Si O O O O O O O Si O Si Si O O Si O Si O O O O Si O O O O Si O O O Si O O Si O O Si O O Si Si Si O O O O Hf O O Hf Hf O O O O O Hf O O O O O Hf O O O Hf O O O O O O Hf O O Hf Hf Hf O O O O O Hf O O Hf Hf Hf O O Hf O O Hf O O O O Hf Hf O O Hf O Hf O Hf Hf O Hf Hf O Zr O Zr Zr O O O O O Zr Zr O O O O O Zr O O Zr O Zr O O", "tags": "111110100100100011010101010011010011110010011010100100100001111001011011112111211211121112121122212211112122121221111112222221212122112222122222111111111111111111111111", "positions_angstrom": [[8.982, 1.628, 16.493], [7.223, 9.695, 12.24], [1.859, 0.268, 12.131], [9.9, 9.641, 11.723], [7.808, 0.65, 15.927], [1.683, 9.349, 5.838], [9.147, 6.929, 9.512], [3.358, 4.165, 8.434], [4.925, 0.256, 5.596], [8.371, 8.249, 10.123], [9.61, 0.079, 6.022], [5.833, 0.377, 8.062], [2.202, 6.368, 11.801], [0.012, 7.313, 8.714], [5.95, 8.423, 5.266], [5.747, 9.278, 8.332], [7.644, 2.44, 9.781], [8.697, 4.988, 13.282], [7.364, 8.308, 6.11], [4.882, 2.384, 10.744], [2.105, 6.207, 7.681], [9.541, 6.043, 10.805], [8.967, 1.576, 5.844], [8.34, 2.199, 13.213], [4.511, 8.769, 7.387], [5.169, 8.949, 9.816], [7.072, 8.589, 7.694], [4.584, 9.181, 5.793], [7.973, 1.122, 10.705], [1.032, 6.346, 12.94], [1.116, 0.447, 8.143], [3.434, 5.597, 12.563], [8.209, 4.13, 6.534], [3.106, 8.949, 5.115], [0.11, 8.756, 16.373], [8.469, 7.508, 12.627], [6.087, 2.892, 9.734], [5.536, 1.324, 11.774], [8.014, 2.541, 6.766], [8.266, 6.064, 8.435], [8.493, 8.82, 11.664], [0.682, 6.831, 7.31], [0.907, 7.991, 6.231], [10.42, 1.682, 11.522], [5.858, 10.452, 12.558], [1.533, 2.036, 8.128], [8.889, 2.091, 11.711], [8.243, 2.182, 8.338], [1.795, 5.543, 10.39], [2.145, 10.183, 7.15], [6.48, 2.259, 6.358], [0.551, 0.209, 11.233], [10.131, 0.107, 7.58], [10.202, 5.732, 6.654], [4.5, 3.627, 11.667], [7.892, 6.78, 5.941], [8.597, 5.654, 6.885], [3.987, 2.076, 7.168], [8.492, 9.428, 5.703], [7.079, 5.513, 11.324], [1.0, 5.879, 14.552], [2.793, 7.828, 11.236], [8.562, 3.4, 10.75], [5.31, 1.259, 6.8], [0.48, 10.253, 5.144], [3.645, 1.932, 9.782], [3.064, 2.584, 8.366], [1.024, 10.472, 9.691], [4.453, 9.69, 12.136], [2.675, 5.5, 9.001], [4.35, 8.376, 11.146], [8.458, 5.969, 12.028], [0.399, 2.742, 20.116], [0.182, 0.172, 20.149], [2.022, 9.308, 22.071], [8.91, 8.338, 18.207], [9.141, 1.561, 19.804], [7.231, 7.907, 20.272], [9.02, 9.308, 22.07], [5.582, 6.842, 19.813], [2.085, 6.776, 19.747], [3.772, 8.982, 23.884], [3.767, 7.966, 20.047], [5.314, 0.348, 17.885], [9.469, 0.871, 17.893], [2.018, 1.335, 21.87], [2.146, 8.69, 15.795], [0.275, 5.458, 20.267], [3.814, 5.418, 20.185], [5.521, 4.056, 22.07], [7.056, 8.35, 15.862], [9.022, 4.06, 22.073], [7.336, 4.461, 18.029], [2.038, 0.073, 18.259], [3.771, 1.289, 23.824], [0.27, 6.541, 23.835], [3.773, 10.421, 22.353], [0.316, 7.949, 19.871], [7.271, 6.54, 23.829], [2.022, 4.06, 22.068], [4.222, 8.886, 16.3], [3.644, 2.656, 19.606], [3.839, 0.186, 20.161], [5.46, 1.468, 19.611], [0.274, 3.73, 23.883], [7.292, 0.754, 20.102], [5.521, 7.835, 23.46], [0.27, 10.423, 22.354], [5.559, 6.954, 16.434], [7.27, 3.73, 23.885], [9.279, 5.759, 18.044], [0.27, 8.983, 23.883], [9.019, 1.336, 21.873], [5.907, 3.117, 18.544], [1.833, 2.448, 15.761], [10.033, 6.162, 15.227], [2.009, 5.305, 18.326], [0.231, 4.22, 18.715], [8.902, 6.999, 19.801], [9.02, 7.836, 23.461], [9.022, 6.587, 21.876], [3.772, 6.54, 23.832], [5.52, 2.584, 23.459], [5.519, 1.335, 21.874], [0.271, 1.29, 23.826], [3.759, 4.164, 18.27], [7.269, 8.981, 23.884], [5.519, 8.088, 18.213], [5.519, 6.583, 21.876], [1.561, 2.792, 17.869], [9.021, 2.584, 23.459], [2.02, 7.837, 23.464], [8.805, 3.338, 18.924], [7.276, 5.406, 19.929], [0.271, 5.175, 22.361], [5.522, 9.306, 22.068], [3.772, 5.173, 22.359], [7.272, 1.289, 23.831], [1.972, 1.511, 19.658], [7.272, 5.172, 22.358], [2.02, 6.587, 21.879], [2.021, 2.585, 23.456], [7.272, 10.423, 22.357], [3.771, 3.731, 23.884], [6.122, 10.122, 16.072], [5.48, 0.155, 14.16], [5.148, 5.504, 11.117], [8.948, 7.288, 16.434], [2.584, 8.921, 13.954], [5.314, 7.331, 11.854], [5.896, 3.786, 14.163], [5.323, 5.567, 18.011], [10.309, 2.043, 15.679], [3.84, 9.315, 18.514], [0.279, 9.34, 18.375], [2.142, 8.12, 18.056], [7.309, 5.8, 16.369], [1.548, 4.342, 14.711], [2.22, 0.448, 15.518], [1.974, 6.787, 15.444], [3.926, 4.274, 14.213], [8.129, 3.113, 16.456], [3.098, 2.356, 14.076], [7.778, 3.687, 14.411], [4.536, 5.936, 15.191], [3.088, 0.268, 13.616], [4.119, 6.15, 9.536], [3.595, 3.565, 16.359]]}, "structure_after_r2SCAN": {"cell_angstrom": [10.5, 10.5, 29.0], "elements": "Si O O O O Si Si O O O Si O Si O O Si Si O Si Si O O O O O O O Si O O Si O O O O O O O Si O Si Si O O Si O Si O O O O Si O O O O Si O O O Si O O Si O O Si O O Si Si Si O O O O Hf O O Hf Hf O O O O O Hf O O O O O Hf O O O Hf O O O O O O Hf O O Hf Hf Hf O O O O O Hf O O Hf Hf Hf O O Hf O O Hf O O O O Hf Hf O O Hf O Hf O Hf Hf O Hf Hf O Zr O Zr Zr O O O O O Zr Zr O O O O O Zr O O Zr O Zr O O", "tags": "111110100100100011010101010011010011110010011010100100100001111001011011112111211211121112121122212211112122121221111112222221212122112222122222111111111111111111111111", "positions_angstrom": [[9.22, 1.425, 16.261], [7.347, 9.649, 12.218], [1.962, 0.194, 12.061], [10.002, 9.562, 11.712], [8.067, 0.408, 15.736], [1.683, 9.349, 5.838], [9.164, 6.908, 9.501], [3.358, 4.165, 8.434], [4.925, 0.256, 5.596], [8.396, 8.213, 10.126], [9.61, 0.079, 6.022], [5.833, 0.377, 8.062], [2.291, 6.34, 11.747], [0.012, 7.313, 8.714], [5.95, 8.423, 5.266], [5.747, 9.278, 8.332], [7.695, 2.442, 9.798], [8.876, 4.914, 13.195], [7.364, 8.308, 6.11], [4.929, 2.348, 10.744], [2.105, 6.207, 7.681], [9.602, 6.0, 10.755], [8.967, 1.576, 5.844], [8.466, 2.156, 13.209], [4.511, 8.769, 7.387], [5.21, 8.933, 9.803], [7.072, 8.589, 7.694], [4.584, 9.181, 5.793], [8.017, 1.116, 10.706], [1.13, 6.262, 12.877], [1.116, 0.447, 8.143], [3.542, 5.562, 12.446], [8.209, 4.13, 6.534], [3.106, 8.949, 5.115], [0.345, 8.553, 16.155], [8.572, 7.439, 12.619], [6.137, 2.92, 9.771], [5.581, 1.236, 11.706], [8.014, 2.541, 6.766], [8.266, 6.064, 8.435], [8.594, 8.753, 11.661], [0.682, 6.831, 7.31], [0.907, 7.991, 6.231], [10.498, 1.618, 11.486], [5.981, 10.397, 12.504], [1.533, 2.036, 8.128], [8.98, 2.062, 11.698], [8.243, 2.182, 8.338], [1.801, 5.53, 10.368], [2.145, 10.183, 7.15], [6.48, 2.259, 6.358], [0.626, 0.147, 11.209], [10.131, 0.107, 7.58], [10.202, 5.732, 6.654], [4.589, 3.569, 11.724], [7.892, 6.78, 5.941], [8.597, 5.654, 6.885], [3.987, 2.076, 7.168], [8.492, 9.428, 5.703], [7.154, 5.447, 11.332], [1.198, 5.682, 14.434], [2.863, 7.802, 11.178], [8.661, 3.374, 10.738], [5.31, 1.259, 6.8], [0.48, 10.253, 5.144], [3.677, 1.95, 9.783], [3.064, 2.584, 8.366], [1.069, 10.418, 9.663], [4.595, 9.587, 12.123], [2.675, 5.5, 9.001], [4.423, 8.309, 11.106], [8.55, 5.905, 11.991], [0.655, 2.602, 19.911], [0.446, 0.026, 19.912], [2.298, 9.175, 21.825], [9.159, 8.19, 17.985], [9.396, 1.406, 19.568], [7.5, 7.773, 20.034], [9.297, 9.175, 21.824], [5.856, 6.728, 19.57], [2.346, 6.62, 19.504], [4.049, 8.848, 23.638], [4.04, 7.821, 19.808], [5.553, 0.2, 17.669], [9.732, 0.699, 17.669], [2.294, 1.202, 21.624], [2.376, 8.467, 15.592], [0.539, 5.326, 20.026], [4.091, 5.277, 19.942], [5.797, 3.923, 21.824], [7.312, 8.136, 15.629], [9.298, 3.926, 21.827], [7.597, 4.302, 17.836], [2.298, -0.1, 18.05], [4.047, 1.156, 23.578], [0.546, 6.408, 23.588], [4.049, 10.287, 22.107], [0.58, 7.809, 19.644], [7.548, 6.406, 23.583], [2.299, 3.926, 21.822], [4.458, 8.701, 16.068], [3.888, 2.496, 19.349], [4.111, 0.037, 19.927], [5.711, 1.313, 19.384], [0.55, 3.597, 23.637], [7.551, 0.604, 19.868], [5.797, 7.702, 23.214], [0.547, 10.289, 22.108], [5.814, 6.762, 16.176], [7.546, 3.597, 23.639], [9.484, 5.603, 17.838], [0.547, 8.85, 23.637], [9.295, 1.203, 21.627], [6.147, 2.984, 18.346], [2.029, 2.275, 15.586], [10.256, 5.888, 15.152], [2.27, 5.121, 18.118], [0.474, 4.056, 18.506], [9.167, 6.856, 19.572], [9.297, 7.703, 23.214], [9.299, 6.454, 21.63], [4.049, 6.406, 23.586], [5.797, 2.451, 23.213], [5.795, 1.202, 21.627], [0.547, 1.156, 23.58], [4.06, 4.028, 18.058], [7.546, 8.848, 23.638], [5.808, 7.964, 17.954], [5.795, 6.45, 21.63], [1.73, 2.59, 17.651], [9.298, 2.451, 23.213], [2.297, 7.704, 23.217], [9.045, 3.195, 18.757], [7.53, 5.269, 19.719], [0.548, 5.041, 22.114], [5.798, 9.173, 21.821], [4.048, 5.04, 22.112], [7.548, 1.155, 23.584], [2.218, 1.36, 19.419], [7.548, 5.038, 22.112], [2.296, 6.454, 21.633], [2.298, 2.451, 23.209], [7.549, 10.289, 22.11], [4.047, 3.597, 23.637], [6.364, 9.921, 15.916], [5.641, 0.091, 14.1], [5.232, 5.445, 11.034], [9.186, 7.143, 16.223], [2.689, 8.746, 13.754], [5.412, 7.257, 11.764], [6.052, 3.591, 14.095], [5.602, 5.433, 17.782], [10.526, 1.859, 15.438], [4.089, 9.159, 18.28], [0.534, 9.186, 18.152], [2.396, 7.947, 17.838], [7.548, 5.536, 16.08], [1.761, 4.151, 14.504], [2.405, 0.274, 15.389], [2.211, 6.558, 15.314], [4.098, 4.104, 14.012], [8.358, 2.887, 16.324], [3.288, 2.175, 13.912], [7.924, 3.691, 14.383], [4.766, 5.792, 14.945], [3.229, 0.129, 13.505], [4.142, 6.134, 9.51], [3.798, 3.417, 16.173]]}, "run_times": ["melt and quench of 2 cells with the learned potential PET-MAD, 64 runs (168 atoms): 2,068 to 5,684 s each on 4 vCPUs (AMD EPYC, Intel Xeon).", "r²SCAN relaxation, 127 runs (168 atoms): 86 to 1,013 s each on 16 vCPUs (AMD EPYC, Intel Xeon).", "HSE06 single point, 4 runs (168 atoms): 453 to 601 s each on 16 vCPUs (AMD EPYC)."]}